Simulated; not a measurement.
{"material": "amorphous SiO₂/largely crystalline HfO₂ with an oxide layer of 75% Sc and 25% Y", "family": "dipole layers between amorphous silica and largely crystalline hafnia", "design": {"dopant": "Y", "codopant": "Sc", "share": 75}, "added_cations_1e14_per_cm2": {"Sc": 5.44, "Y": 1.81}, "method": "Learned potentials made this structure. NEP89 quenched the two films, and PET-MAD relaxed them, and then, with every mass set to 25 u, melted the middle of the stack at 5000 K, held it at 3200 K for 4.5 ps, cooled it to 1400 K in 9 ps and then to 100 K, and relaxed it. r²SCAN at 500 eV (PAW, Γ point, dipole correction) then relaxed it for up to 12 steps, towards 0.12 eV/Å. Atoms tagged 0 stayed where the potentials put them, and those tagged 2 moved as one body. The undoped stacks' and crystalline oxides' values were calculated beforehand in the DFT code, with the same PAW files. A threshold shift is the vacuum step of a blank, which is the same stack with a layer of HfO₂, less this stack's.", "check_against_measurements": "This method missed its check: for six elements, differences between mean shifts were 0.32 V off, where 0.25 was allowed and predicting no change gives 0.44. That supports a large change's direction, and not its size. The other quantities are unchecked. Measured with Sc alone, in other stacks: −0.05 V for a whole film of its oxide, with fixed charge taken out (Adachi et al., ECS Transactions 11(4), 157, 2007). Measured with Y alone, in other stacks: −0.14 V for 0.1 nm of its oxide, and −0.22 V for 0.7 nm (Zheng et al., IEEE Transactions on Electron Devices, 2022).", "limits": "There is no silicon channel, gate metal or fixed charge, and the layer was put at the interface by hand. The potentials have no explicit long-range electrostatics. PET-MAD's energies favour large dipoles more than r²SCAN's do, so it probably exaggerates differences between layers. The slab's free faces can set its gap. The melt's height is fixed by an assumed volume for each oxide, which the added thickness mostly repeats.", "note": "This is one small glass. Its step scatters from glass to glass by 0.6 to 1.2 V, depending on the layer, so only the mean of many is a prediction. A state's shares are as the DFT code divides it among the atoms, and another division would give other shares.", "zero_of_the_shifts": "The blank only adds HfO₂ to HfO₂, which should shift nothing, yet its vacuum step lies 0.26 ± 0.05 V from that of the stack with no layer, for an unknown cause. So the zero of these shifts is unsure by about that much, and those from the blank were mostly more negative than the measured ones. This layer's mean shift is negative from the blank and positive from the stack with no layer, so the calculation doesn't show which way it moves a threshold.", "threshold_shift_of_all_cells_V": {"mean": -0.136, "standard_error": 0.066, "cells": 128, "mean_from_the_stack_with_no_layer": 0.129}, "r2SCAN": {"vacuum_step_hafnia_less_silica_eV": -1.469, "slab_gap_eV": 4.256, "highest_filled_state_shares": {"O": 0.95, "Si": 0.03, "Hf": 0.0, "Y": 0.02, "Sc": 0.0}, "lowest_empty_state_shares": {"O": 0.31, "Si": 0.0, "Hf": 0.22, "Y": 0.0, "Sc": 0.47}, "threshold_shift_V": -0.115, "largest_force_left_eV_per_angstrom": 0.103, "dopants": {"Sc": {"effective_coordination_number": 4.64, "oxygen_bond_angstrom": 2.077, "share_of_its_oxygens_on_Si": 0.36, "share_of_its_oxygens_on_Hf": 0.59}, "Y": {"effective_coordination_number": 5.52, "oxygen_bond_angstrom": 2.257, "share_of_its_oxygens_on_Si": 0.5, "share_of_its_oxygens_on_Hf": 0.3}}, "Si_O_Si_bridges": 42, "oxygens_on_one_Si": 12, "O_O_bonds": 0}, "structure_from_the_learned_potentials": {"cell_angstrom": [10.5, 10.5, 29.0], "elements": "O O Si O O O O Si O O O Si O O O Si O Si Si O O O O O O O Si O Si Si O O O Si O O Si O Si O Si O O O O Si O O Si O Si O O O O Si O O Si O O Si Si O O Si Si O Si Si O O O Hf O Hf O Hf Hf Hf Hf Hf O O O O O Hf O O O O O O O Hf O Hf O Hf O Hf O O Hf O Hf O Hf O O O Hf O O O O Hf O O O O O Hf O Hf Hf O O O Hf O Hf O O O O Hf O Hf O O O O O Y Sc O O Sc O O O Sc Sc O O O Y O O Sc O Sc", "tags": "01110110011110011111010011011001010100000110011000001100011110110000110111122212122222121112121122212221112212111122212212121121121111112222212111111111111111111111", "positions_angstrom": [[8.967, 6.445, 8.433], [1.558, 7.118, 14.74], [2.934, 3.692, 11.839], [4.829, 6.757, 10.01], [9.405, 0.626, 8.319], [8.069, 7.761, 12.86], [9.504, 4.906, 10.636], [9.169, 3.607, 6.564], [5.308, 5.463, 5.605], [5.734, 4.584, 17.928], [5.702, 6.926, 12.368], [7.268, 6.789, 11.924], [3.32, 7.783, 11.861], [7.286, 8.563, 8.197], [1.901, 3.538, 7.846], [0.566, 10.457, 12.601], [8.014, 0.179, 10.41], [2.058, 4.387, 9.205], [9.469, 10.37, 9.789], [2.746, 9.531, 9.936], [4.008, 9.13, 7.686], [3.687, 4.609, 9.252], [6.119, 5.39, 8.038], [0.86, 5.498, 9.106], [4.518, 10.281, 11.654], [7.879, 0.774, 12.992], [3.455, 10.267, 8.681], [8.461, 2.691, 11.257], [3.188, 9.349, 11.492], [6.698, 5.622, 6.486], [3.082, 10.198, 5.524], [10.479, 0.153, 11.065], [2.336, 0.606, 7.857], [0.369, 8.169, 14.815], [7.866, 4.524, 6.139], [2.25, 3.59, 13.28], [9.377, 0.523, 6.692], [7.292, 7.122, 6.13], [1.704, 3.716, 6.243], [3.676, 7.601, 5.39], [1.979, 0.696, 6.263], [0.449, 1.242, 13.545], [7.506, 5.168, 12.144], [3.804, 6.419, 7.57], [4.608, 0.813, 9.204], [5.631, 7.373, 16.017], [6.15, 1.778, 11.164], [8.884, 2.026, 6.24], [8.414, 7.812, 9.107], [9.402, 3.874, 8.149], [4.685, 5.792, 8.761], [0.396, 0.261, 6.115], [1.791, 3.744, 10.665], [6.299, 8.764, 15.49], [2.661, 4.949, 5.68], [9.754, 5.168, 9.054], [0.123, 4.007, 5.882], [9.384, 3.833, 13.351], [7.644, 1.318, 11.49], [3.804, 5.099, 11.894], [7.605, 7.26, 10.402], [7.172, 8.71, 6.563], [8.748, 4.163, 11.859], [5.669, 9.834, 17.943], [8.358, 9.813, 6.194], [4.127, 9.036, 6.069], [3.829, 6.07, 5.987], [2.122, 2.226, 5.687], [4.366, 6.581, 11.566], [4.715, 1.193, 10.833], [5.762, 9.239, 5.897], [9.642, 8.792, 9.45], [7.763, 3.879, 16.066], [7.48, 3.332, 18.18], [3.78, 4.323, 16.196], [3.926, 9.571, 22.075], [0.425, 5.69, 23.555], [2.173, 1.734, 23.178], [1.778, 0.535, 16.183], [7.422, 4.327, 22.085], [5.707, 5.965, 19.448], [2.174, 6.986, 23.183], [9.164, 5.737, 21.603], [7.426, 8.135, 23.61], [9.162, 0.486, 21.592], [0.424, 8.132, 23.606], [3.896, 9.852, 19.903], [0.424, 4.324, 22.08], [7.754, 0.596, 15.597], [9.128, 2.168, 17.892], [0.514, 1.903, 19.444], [5.677, 8.456, 21.794], [3.965, 7.071, 19.445], [2.173, 5.736, 21.6], [0.391, 7.208, 19.758], [0.35, 8.604, 18.236], [7.422, 2.882, 23.608], [7.424, 9.573, 22.075], [9.17, 3.21, 21.791], [9.228, 5.979, 19.542], [9.173, 8.456, 21.791], [0.423, 9.572, 22.076], [7.418, 0.44, 23.549], [0.398, 4.672, 19.968], [7.484, 8.62, 18.369], [0.448, 9.873, 19.905], [9.17, 1.736, 23.177], [5.672, 3.21, 21.794], [2.242, 0.772, 19.513], [5.675, 5.739, 21.601], [3.952, 1.922, 19.66], [7.376, 9.851, 19.956], [0.412, 3.247, 17.728], [9.149, 7.308, 17.849], [3.925, 0.437, 23.548], [2.176, 3.207, 21.788], [0.424, 2.88, 23.6], [9.212, 0.823, 19.456], [5.671, 0.487, 21.59], [3.924, 8.131, 23.605], [7.451, 4.587, 19.878], [2.174, 8.457, 21.791], [6.22, 6.099, 15.254], [5.676, 6.986, 23.188], [7.357, 1.847, 19.617], [3.901, 3.429, 18.132], [5.672, 1.733, 23.178], [9.236, 4.69, 17.963], [3.948, 4.602, 19.872], [0.416, 0.439, 23.548], [5.616, 0.724, 19.464], [9.148, 9.845, 18.061], [2.076, 5.965, 19.513], [7.416, 7.154, 19.772], [2.08, 4.582, 18.032], [2.37, 1.975, 17.687], [7.421, 5.69, 23.565], [9.173, 6.987, 23.187], [3.921, 2.879, 23.607], [3.924, 4.323, 22.082], [2.171, 0.484, 21.595], [6.086, 7.25, 17.652], [3.924, 5.689, 23.557], [5.621, 2.087, 17.65], [2.092, 9.984, 12.464], [5.583, 0.555, 15.908], [2.378, 5.942, 16.146], [0.401, 4.735, 15.912], [5.973, 2.471, 14.678], [7.903, 2.211, 14.587], [10.428, 9.187, 13.524], [3.474, 0.363, 15.419], [0.544, 2.157, 15.997], [9.115, 5.605, 16.074], [5.702, 4.226, 15.612], [9.443, 7.467, 15.185], [0.626, 9.283, 16.037], [3.733, 2.338, 11.409], [8.127, 9.289, 14.23], [2.134, 9.907, 17.944], [1.916, 7.23, 17.779], [0.621, 3.184, 14.198], [4.022, 7.451, 16.256], [3.805, 8.524, 18.127]]}, "structure_after_r2SCAN": {"cell_angstrom": [10.5, 10.5, 29.0], "elements": "O O Si O O O O Si O O O Si O O O Si O Si Si O O O O O O O Si O Si Si O O O Si O O Si O Si O Si O O O O Si O O Si O Si O O O O Si O O Si O O Si Si O O Si Si O Si Si O O O Hf O Hf O Hf Hf Hf Hf Hf O O O O O Hf O O O O O O O Hf O Hf O Hf O Hf O O Hf O Hf O Hf O O O Hf O O O O Hf O O O O O Hf O Hf Hf O O O Hf O Hf O O O O Hf O Hf O O O O O Y Sc O O Sc O O O Sc Sc O O O Y O O Sc O Sc", "tags": "01110110011110011111010011011001010100000110011000001100011110110000110111122212122222121112121122212221112212111122212212121121121111112222212111111111111111111111", "positions_angstrom": [[8.967, 6.445, 8.433], [1.486, 7.381, 14.449], [2.937, 3.671, 11.816], [4.807, 6.776, 9.996], [9.405, 0.626, 8.319], [7.879, 8.064, 12.768], [9.501, 5.011, 10.641], [9.169, 3.607, 6.564], [5.308, 5.463, 5.605], [5.581, 5.006, 17.643], [5.62, 6.964, 12.362], [7.19, 6.949, 11.913], [3.232, 7.741, 11.82], [7.286, 8.563, 8.197], [1.901, 3.538, 7.846], [0.606, 10.591, 12.52], [8.02, 0.269, 10.412], [2.057, 4.389, 9.197], [9.468, 10.422, 9.794], [2.722, 9.512, 9.905], [4.008, 9.13, 7.686], [3.685, 4.609, 9.251], [6.119, 5.39, 8.038], [0.86, 5.498, 9.106], [4.509, 10.212, 11.612], [8.026, 1.024, 12.937], [3.455, 10.267, 8.681], [8.277, 2.886, 11.076], [3.158, 9.31, 11.452], [6.698, 5.622, 6.486], [3.082, 10.198, 5.524], [10.512, 0.364, 11.004], [2.336, 0.606, 7.857], [0.271, 8.383, 14.57], [7.866, 4.524, 6.139], [2.265, 3.64, 13.262], [9.377, 0.523, 6.692], [7.292, 7.122, 6.13], [1.704, 3.716, 6.243], [3.676, 7.601, 5.39], [1.979, 0.696, 6.263], [0.66, 1.269, 13.636], [7.517, 5.351, 12.21], [3.804, 6.419, 7.57], [4.608, 0.813, 9.204], [5.565, 7.687, 15.778], [6.089, 1.747, 11.234], [8.884, 2.026, 6.24], [8.414, 7.812, 9.107], [9.402, 3.874, 8.149], [4.685, 5.792, 8.761], [0.396, 0.261, 6.115], [1.786, 3.736, 10.652], [6.177, 9.094, 15.246], [2.661, 4.949, 5.68], [9.754, 5.168, 9.054], [0.123, 4.007, 5.882], [9.295, 3.848, 13.235], [7.636, 1.45, 11.434], [3.828, 5.068, 11.861], [7.55, 7.265, 10.366], [7.172, 8.71, 6.563], [8.653, 4.28, 11.788], [5.5, 10.246, 17.653], [8.358, 9.813, 6.194], [4.127, 9.036, 6.069], [3.829, 6.07, 5.987], [2.122, 2.226, 5.687], [4.318, 6.575, 11.535], [4.684, 1.153, 10.836], [5.762, 9.239, 5.897], [9.604, 8.823, 9.529], [7.628, 4.162, 15.817], [7.302, 3.762, 17.938], [3.697, 4.675, 15.861], [3.776, 10.049, 21.761], [0.274, 6.168, 23.241], [2.023, 2.212, 22.864], [1.553, 0.868, 15.761], [7.271, 4.805, 21.771], [5.56, 6.412, 19.144], [2.024, 7.464, 22.869], [9.014, 6.215, 21.289], [7.276, 8.612, 23.296], [9.011, 0.964, 21.278], [0.273, 8.61, 23.292], [3.728, 10.296, 19.578], [0.273, 4.802, 21.766], [7.633, 0.856, 15.51], [8.971, 2.642, 17.68], [0.379, 2.344, 19.168], [5.526, 8.934, 21.48], [3.818, 7.524, 19.134], [2.022, 6.214, 21.286], [0.262, 7.647, 19.46], [0.205, 9.033, 17.952], [7.271, 3.36, 23.294], [7.273, 10.051, 21.761], [9.02, 3.688, 21.477], [9.07, 6.452, 19.227], [9.022, 8.934, 21.477], [0.272, 10.05, 21.762], [7.268, 0.918, 23.235], [0.253, 5.109, 19.627], [7.343, 9.069, 18.082], [0.309, 10.325, 19.608], [9.019, 2.214, 22.863], [5.522, 3.688, 21.48], [2.084, 1.198, 19.168], [5.525, 6.216, 21.287], [3.79, 2.363, 19.342], [7.234, 10.32, 19.644], [0.274, 3.655, 17.493], [8.989, 7.797, 17.598], [3.775, 0.915, 23.234], [2.025, 3.685, 21.474], [0.274, 3.358, 23.286], [9.058, 1.26, 19.166], [5.52, 0.965, 21.276], [3.774, 8.609, 23.291], [7.306, 5.053, 19.588], [2.024, 8.935, 21.477], [6.309, 6.418, 15.133], [5.525, 7.464, 22.874], [7.175, 2.296, 19.351], [3.751, 3.84, 17.826], [5.521, 2.21, 22.864], [9.063, 5.153, 17.654], [3.79, 5.051, 19.566], [0.265, 0.917, 23.234], [5.452, 1.163, 19.148], [9.023, 10.304, 17.773], [1.944, 6.408, 19.197], [7.266, 7.621, 19.503], [1.968, 5.032, 17.699], [2.197, 2.42, 17.342], [7.27, 6.168, 23.251], [9.022, 7.465, 22.873], [3.77, 3.357, 23.293], [3.774, 4.801, 21.768], [2.02, 0.962, 21.281], [5.946, 7.666, 17.417], [3.773, 6.167, 23.243], [5.471, 2.502, 17.352], [2.085, 9.997, 12.404], [5.431, 0.899, 15.627], [2.329, 6.293, 15.884], [0.262, 5.019, 15.605], [5.938, 2.747, 14.414], [7.893, 2.472, 14.528], [10.314, 9.335, 13.268], [3.327, 0.683, 15.202], [0.23, 2.459, 15.813], [8.918, 5.855, 15.742], [5.61, 4.532, 15.278], [9.362, 7.682, 14.958], [0.47, 9.551, 15.742], [3.68, 2.282, 11.41], [8.084, 9.577, 14.146], [1.945, 10.329, 17.609], [1.804, 7.662, 17.474], [0.558, 3.475, 14.108], [3.946, 7.711, 15.944], [3.632, 8.95, 17.795]]}, "run_times": ["melt and quench of 2 cells with the learned potential PET-MAD, 64 runs (164 atoms): 3,015 to 5,520 s each on 4 vCPUs (AMD EPYC, Intel Xeon).", "r²SCAN relaxation, 128 runs (164 atoms): 101 to 997 s each on 16 vCPUs (AMD EPYC, Intel Xeon).", "HSE06 single point, 4 runs (164 atoms): 421 to 898 s each on 16 vCPUs (AMD EPYC, Intel Xeon)."]}